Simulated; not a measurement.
{"formula": "Ba2V4Te3O18", "space_group": "C2/c", "property": "relaxed structure and ground state", "method": {"name": "PBE", "program": "dft", "in_general": "The crystal is relaxed with density functional theory in a plane-wave PAW code, using PBE, a GGA functional, with spin. DFT starts from a learned potential's guess (PET-MAD or PET-OMat) where that lies near the starting structure, and from the starting structure too where the guess goes far. A few collinear magnetic orders are tried wherever a moment survives, and the relaxation keeps the starting symmetry unless such an order lowers it. All this is at 0 K, for perfectly ordered crystals, without zero-point energy, spin–orbit coupling, a Hubbard U or long-range dispersion forces."}, "structure": {"cell": {"a": 20.711, "b": 5.822, "c": 14.862, "beta": 99.54}, "sites": [["Ba", "8f", 0.1655, 0.0862, 0.2959], ["V", "8f", 0.0201, 0.1606, 0.1098], ["V", "8f", 0.2276, 0.048, 0.0933], ["Te", "4e", 0, 0.6777, 0.25], ["Te", "8f", 0.1156, 0.3917, 0.9643], ["O", "8f", 0.0409, 0.1789, 0.9992], ["O", "8f", 0.0409, 0.101, 0.681], ["O", "8f", 0.0554, 0.2661, 0.3885], ["O", "8f", 0.0716, 0.3454, 0.1688], ["O", "8f", 0.0902, 0.2781, 0.8427], ["O", "8f", 0.1761, 0.127, 0.9852], ["O", "8f", 0.1929, 0.1552, 0.6456], ["O", "8f", 0.1936, 0.4381, 0.4186], ["O", "8f", 0.2329, 0.2746, 0.1627]], "relaxed_in": "PBE", "starting_structure": "a measured one from the Crystallography Open Database", "before_relaxation": {"space_group": "C2/c", "cell": {"a": 19.81, "b": 5.619, "c": 14.817, "beta": 98.87}, "sites": [["Ba", "8f", 0.164, 0.0646, 0.2953], ["V", "8f", 0.0176, 0.0934, 0.1012], ["V", "8f", 0.2258, 0.0166, 0.0868], ["Te", "4e", 0, 0.6253, 0.25], ["Te", "8f", 0.1101, 0.3997, 0.9691], ["O", "8f", 0.0253, 0.1855, 0.9816], ["O", "8f", 0.0456, 0.155, 0.6861], ["O", "8f", 0.0528, 0.2106, 0.3734], ["O", "8f", 0.0802, 0.2718, 0.1486], ["O", "8f", 0.0906, 0.3262, 0.8438], ["O", "8f", 0.1667, 0.1241, 0.9864], ["O", "8f", 0.1944, 0.2002, 0.6409], ["O", "8f", 0.1944, 0.4144, 0.4371], ["O", "8f", 0.237, 0.2387, 0.1606]]}}, "values": {"volume_Å3_per_atom": 16.36, "density_g_per_cm3": 4.32, "formation_energy_eV_per_atom": -2.097, "band_gap_eV": 2.8, "least_direct_gap_eV": 2.87, "magnetic_order": "none"}, "measured": ["Measured at an unlisted temperature: a = 19.810 Å, b = 5.619 Å, c = 14.817 Å and β = 98.87° (Liang et al., Journal of Solid State Chemistry, 2017; COD 1560485). The relaxed volume is 8.4% larger. In the measured cell, the relaxed fractional coordinates put the farthest atom 0.55 Å from its measured place."], "notes_on_the_results": {"notes": ["Relaxed Ba₂V₄Te₃O₁₈: space group C2/c, 54 atoms in the primitive cell, 16.36 Å³ per atom, 4.32 g/cm³", "Neighbours: Ba has 10 O at 2.74 to 3.28 Å. V1 and V2 have 4 O at 1.65 to 1.86 Å [VO₄, with angles of 99 to 120°]. Te1 and Te2 have 4 O at 1.91 to 2.15 Å. O1 has 1 V at 1.77 Å and 1 Te at 2.11 Å (V–O–Te 124°). O2, O6 and O8 have 1 V at 1.79 to 1.86 Å, 1 Te at 1.93 to 2.10 Å (V–O–Te 126 to 140°) and 1 Ba at 2.74 to 3.05 Å. O3 and O4 have 1 V at 1.66 to 1.68 Å and 1 Ba at 2.90 to 3.04 Å. O5 has 2 Te at 1.91 and 2.15 Å (130° apart) and 1 Ba at 2.79 Å. O7 has 1 V at 1.65 Å and 2 Ba at 2.77 and 3.28 Å. O9 has 1 V at 1.67 Å and 2 Ba at 2.77 and 2.82 Å. The shortest Ba–V distance is 3.47 Å and V–V 3.73 Å.", "DFT ends in this structure both from the starting structure and from a learned potential's guess.", "Formation energy: −2.097 eV per atom, from bcc Ba (space group Im-3m), bcc V (space group Im-3m), trigonal Te (space group P3_121) and O₂ molecules.", "Magnetism: no moments survive from a start with parallel spins.", "Band gap (PBE): 2.80 eV, indirect, from the zone-boundary point k = (0.5, 0.5, −0.5) to a point near k = (0, 0.15, 0). The least direct gap is 2.87 eV, at a point near k = (0.56, 0.26, 0). Here k is in the reciprocal axes of the conventional cell."]}, "run_times": {"this_calculation": ["The learned potential PET-OMat, first guess at the structure, which DFT may not use (54 atoms): 11 s on 4 vCPUs (Intel Xeon).", "PBE single point, 3 runs (54 atoms): from 15 s (15 k-points, spin-polarised) to 48 s (60 k-points) on 16 vCPUs, summing to 83 s.", "PBE relaxation, 2 runs (54 atoms): 23 s (10 k-points, 13 steps) and 36 s (15 k-points, 15 steps) on 16 vCPUs (AMD EPYC).", "PBE single point with band energies, 3 runs (54 atoms, 15 k-points): from 28 s (bands at 26 k-points) to 38 s (bands at 64 k-points) on 16 vCPUs (AMD EPYC), summing to 1.7 min.", "Together these used 66 vCPU-minutes."]}}